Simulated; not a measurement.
{"formula": "Tl3Sr2USe6", "space_group": "C2/m", "property": "effective masses", "method": {"name": "r²SCAN+rVV10 without spin–orbit coupling or phonons, as the bare bands' conductivity masses, averaged over each edge's carriers at 300 K", "program": "The DFT code and BoltzTraP2 26.3.1"}, "notes": ["A carrier's mass is the harmonic mean over directions.", "The distance to the next band is the least at one k-point, among the states within 0.1 eV of the edge.", "The masses are averaged over magnetic domains.", "The moments are held in their order, which a real crystal may have lost at 300 K. Another order, even of nearly the same energy, can halve or double a heavy mass.", "In reality an actinide's 5f bands are much changed by spin–orbit coupling and by correlation, which are left out, so the figures for any edge that is made of them are only a rough guide.", "The remaining notes are on the crystal's structure and ground state.", "A partly filled 5f shell has several states in r²SCAN, and a calculation can end in one that is up to 0.1 eV per atom above the lowest, with another gap and another ranking of the magnetic orders.", "The ground state's moments on uranium are the spins alone, without the orbital moments that spin–orbit coupling brings. The real moments on uranium, and their order, may be quite different, or they may vanish.", "r²SCAN puts the filled 5f levels of uranium too high and the empty ones too low, so the real gap may be much wider than r²SCAN's.", "r²SCAN+rVV10 can choose the wrong magnetic order, or give one to a crystal that really has none."], "caution": "Some of these results are doubtful; see the notes after them.", "structure": {"cell": {"a": 7.541, "b": 12.972, "c": 7.931, "beta": 108.09}, "sites": [["Tl", "2a", 0, 0, 0], ["Tl", "4g", 0, 0.3299, 0], ["Sr", "4h", 0, 0.1656, 0.5], ["U", "2d", 0, 0.5, 0.5], ["Se", "4i", 0.2734, 0, 0.721], ["Se", "8j", 0.2205, 0.35, 0.7107]], "relaxed_in": "r²SCAN+rVV10", "starting_structure": "a calculated one from the Alexandria database"}, "values": {"electron_mass_mₑ": 6.5, "electron_masses_by_direction_mₑ": {"at 8° from c": 4.2, "along b": 8.1, "at 8° from the normal to the bc plane": 9.9}, "electron_density_of_states_mass_mₑ": 7.9, "effective_density_of_conduction_states_at_300_K_per_cm3": 5.6e+20, "distance_to_the_next_conduction_band_of_its_spin_eV": 0.01, "hole_mass_mₑ": 0.96, "hole_masses_by_direction_mₑ": {"at 5° from the normal to the ab plane": 0.56, "along b": 1.2, "at 5° from a": 1.9}, "hole_density_of_states_mass_mₑ": 1.0, "effective_density_of_valence_states_at_300_K_per_cm3": 2.6e+19, "distance_to_the_next_valence_band_of_its_spin_eV": 0.09}, "ground_state": {"method": "r²SCAN+rVV10", "program": "dft", "energy_above_hull_meV_per_atom": 0, "magnetic_order": "antiferromagnetic"}, "notes_on_the_results": {"notes": ["The magnetic cell is twice as large as the crystal's primitive cell. That folds the bands, so the next band can be the same one, brought from another wavevector."], "on_the_method": {"known_error": "We have no test on magnets or on bands as narrow as its electrons', whose masses depend strongly on the functional, and whose real carriers often hop as small polarons."}}, "run_times": {"this_property": ["r²SCAN+rVV10 single point with band energies, 5 runs (24 atoms, 64 k-points, spin-polarised): from 89 s (bands at 43 k-points) to 3.9 min (bands at 320 k-points) on 16 vCPUs (AMD EPYC), summing to 16 min.", "BoltzTraP2, band interpolation and Boltzmann transport (24 atoms, 20 bands, 555 irreducible k-points): 9 s on 4 vCPUs (AMD EPYC).", "Together these used 4.4 vCPU-hours."]}}